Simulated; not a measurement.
{"formula": "Na3Dy3PaS8", "space_group": "R-3m", "property": "magnetic ground state among collinear orders", "method": {"name": "r²SCAN", "program": "our DFT code", "known_error": "On compounds of Ce, Yb and the actinides in our tests, it told rightly whether a magnet has a net moment or is an antiferromagnet in 29 of 41, and gave moments to 30 of 43 that have no magnetic order. Its competing phases and elements may have used any of our builds. Put on one zero, their energies agreed within 0.13 meV per atom in nine of ten, but about one magnetic run in fifty ended in another state."}, "notes": ["The moments are spins alone, and a site's is that within a sphere whose radius is about 0.4 of its atom's shortest bond.", "The values with spin–orbit coupling rest on a further run, with no atom moved and the spins started along c. All the others leave it out. That run, and the one without it on the same k-points, are VASP's in r²SCAN, since our DFT code can't add it with our PAW files that hold 4f electrons in the core. VASP's hold them there too.", "Few compounds of Pa have been made, so a missing competing phase is likelier than usual.", "Dy is calculated as trivalent, with its 4f electrons held in the core, so their moment and levels are left out. Its PAW file is pslibrary's, regenerated with an added f projector that was set by agreement with VASP.", "A partly filled 5f shell has several states in r²SCAN, and a calculation can end in one that is up to 0.1 eV per atom above the lowest, with another gap and another ranking of the magnetic orders.", "The moments on protactinium are the spins alone, without the orbital moment, which opposes the spin and is usually as large or larger. The real moments on protactinium, and their order, may be quite different, or they may vanish.", "r²SCAN puts the filled 5f levels of protactinium too high and the empty ones too low, so the real gap may be much wider than r²SCAN's.", "The ground state's values with spin–orbit coupling are our DFT code's without it, plus the changes that VASP finds in r²SCAN, since our DFT code can't add it with our PAW files that hold 4f electrons in the core."], "caution": "Some of these results are doubtful; see the notes after them.", "structure": {"cell": {"a": 7.989, "c": 19.898}, "sites": [["Na", "9d", 0.5, 0, 0.5], ["Dy", "9e", 0.5, 0, 0], ["Pa", "3a", 0, 0, 0], ["S", "6c", 0, 0, 0.2577], ["S", "18h", 0.1659, 0.8341, 0.0746]], "relaxed_in": "r²SCAN", "starting_structure": "a calculated one from the Alexandria database"}, "values": {"magnetic_order_without_4f_moments": "ferromagnetic", "kind_of_order_is_decided_in_this_method": false, "net_moment_without_4f_moments_μB_per_formula_unit": 1.0, "magnetisation_without_4f_moments_T": 0.032, "site_moments_without_4f_moments_μB": {"Pa": 0.9}, "with_spin_orbit": {"sizes_of_spin_moments_without_4f_moments_μB": {"Pa": 0.87}, "net_spin_moment_without_4f_moments_μB_per_formula_unit": 0.95}, "without_it_on_the_same_k_points": {"sizes_of_spin_moments_without_4f_moments_μB": {"Pa": 0.91}, "net_spin_moment_without_4f_moments_μB_per_formula_unit": 1.0}, "list_of_orders": [{"order": "spins opposed in 2/3 of the Pa–Pa pairs at 7.99 Å and 1/3 at 8.08 Å", "energy_meV_per_magnetic_atom": -0.3}, {"order": "spins opposed in 2/3 of the Pa–Pa pairs at 7.99 Å and 2/3 at 8.08 Å", "energy_meV_per_magnetic_atom": -0.3}, {"order": "parallel spins", "energy_meV_per_magnetic_atom": 0}, {"order": "spins opposed in none of the Pa–Pa pairs at 7.99 Å and all at 8.08 Å", "energy_meV_per_magnetic_atom": 0.0}]}, "ground_state": {"method": "r²SCAN", "program": "our DFT code", "energy_above_hull_meV_per_atom": 20}, "notes_on_the_results": {"notes": ["By their coarse meshes of k-points, the list's energies can be several meV off.", "The magnetic order is undecided, since the lowest states are too close to rank with confidence. One of them has opposed spins and no net moment, and the values are for another. The spins lie 8.0 Å or more apart and hardly couple, so they would be paramagnetic at all but the lowest temperatures.", "No state is clearly lower than this one, of those found from five collinear starts. The list's distances and energies, per Pa, are from rougher runs with fewer k-points, on the structure relaxed from parallel spins. With the full k-points, and relaxed only where that promised a gain, the best other state lies 0.3 meV per Pa lower. That is so slight that parallel spins are shown by convention. The gap depends on the order: in r²SCAN and on the same k-points, another state, with opposed spins and no net moment, has a gap that is 0.07 eV wider. The list leaves out the state without moments, which lies at +451.", "The ground state's band edges weren't searched for again with spin–orbit coupling, so its gap with that may be too wide."]}}